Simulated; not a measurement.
{"formula": "EuSe", "space_group": "Fm-3m", "property": "the elastic constants, and the bulk, shear and Young's moduli", "method": {"name": "small strains, starting from the crystal as relaxed in PBE+D3", "program": "our DFT code", "run_in": "PBE+D3", "as_run": ["Our DFT code strained the relaxed crystal, in PBE+D3."], "in_general": "The cell is strained slightly along each independent direction, its atoms are relaxed, and the elastic constants are read from the stresses, in the ground state's own method and magnetic order. The moduli are Hill's means for a dense polycrystal at 0 K. They say how a perfect crystal gives at first, and nothing of when it yields or breaks. Our DFT code, VASP or ABINIT gives the forces and stresses, and our own scripts fit the constants to them. Outside our DFT code they also relax the atoms, and they correct VASP's stress for its cutoff.", "caveats": ["The ground state's runs didn't search the filling of the open d or f shell, so a state of lower energy, perhaps with a gap, may have been missed."]}, "notes": ["Our DFT code strained the relaxed crystal, in PBE+D3."], "structure": {"cell": {"a": 6.01}, "sites": [["Eu", "4a", 0, 0, 0], ["Se", "4b", 0.5, 0.5, 0.5]], "relaxed_in": "PBE+D3", "starting_structure": "a measured one from the Crystallography Open Database"}, "values": {"bulk_modulus_in_GPa": 49, "shear_modulus_in_GPa": 35, "Young's_modulus_in_GPa": 85}, "notes_on_the_results": {"notes": ["Elastic constants in GPa (atoms relaxed under strains of about 2%): C₁₁ = 136, C₁₂ = 5.1, C₄₄ = 22.5.", "A polycrystal, by Hill's mean: bulk modulus 48.6 GPa, shear modulus 35.0 GPa, Young's modulus 84.7 GPa, Poisson's ratio 0.21."]}, "run_times": {"this_calculation": ["Our DFT code, PBE+D3 relaxation in a fixed cell for the elastic constants, 2 runs (2 atoms, 19×19×19 k-mesh, spin-polarised, 1 step): 29 to 46 s each on 16 vCPUs (Intel Xeon).", "Our DFT code, PBE+D3 relaxation in a fixed cell for the elastic constants (2 atoms, 19×19×19 k-mesh, spin-polarised, 1 step): 40 s on 4 vCPUs (Intel Xeon).", "Together these used 23 vCPU-minutes."]}}